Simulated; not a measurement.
{"formula": "Eu3BeO5", "space_group": "Pnma", "property": "magnetic ordering temperature, exchange couplings and magnons", "method": {"name": "r²SCAN+U (U = 5.4 eV on Eu) linear response, with a classical Monte Carlo", "program": "The DFT code and UppASD 6.0.2", "known_error": "Our tests had too few crystals with such spins to give its error."}, "notes": ["The spins are turned slightly, with all the electrons free to relax, and the energy is mapped on E = −Σ J e·e over pairs of unit vectors, so a positive J favours parallel spins.", "The response is on a k-mesh of 216 points, with 372 empty bands and a smearing of 0.1 eV.", "The Curie–Weiss temperature is much rougher than an ordering temperature, and can have the wrong sign where couplings compete.", "An element's sites are numbered as they come in the structure.", "The remaining notes are on the crystal's structure and ground state.", "A measured crystal that otherwise matches it is reported with a distortion to a lower symmetry, which the calculated one lacks.", "r²SCAN can make the volume of a compound of divalent Eu 5% too small. It also binds trivalent Eu too weakly, by about 0.6 eV for each Eu atom beyond its usual error, in our test against measurement.", "r²SCAN can choose the wrong magnetic order in a metal."], "caution": "Some of these results are doubtful; see the notes after them.", "structure": {"cell": {"a": 9.437, "b": 7.171, "c": 6.49}, "sites": [["Eu", "4c", 0.0221, 0.25, 0.0921], ["Eu", "8d", 0.1718, 0.0212, 0.5813], ["Be", "4c", 0.3981, 0.25, 0.8072], ["O", "4c", 0.2248, 0.25, 0.8636], ["O", "4c", 0.2778, 0.25, 0.3379], ["O", "4c", 0.4892, 0.25, 0.0216], ["O", "8d", 0.0689, 0.5564, 0.1948]], "relaxed_in": "r²SCAN", "starting_structure": "a measured one from the Crystallography Open Database"}, "values": {"curie_temperature_K": null}, "ground_state": {"method": "r²SCAN", "program": "dft", "energy_above_hull_meV_per_atom": 0, "magnetic_order": "ferromagnetic"}, "notes_on_the_results": {"notes": ["None of the figures below is given as a value, since its Eu has the moment of the trivalent ion, whose real orbital moment cancels its spin, so that the real crystal may lack the model's spins on Eu.", "An oxide or a halide without a gap is often a false metal, whose couplings can be far from the real crystal's.", "In this calculation it is a metal. Its spins are Eu2 6.49 and Eu1 6.00 μB, with what they induce around them.", "The chief couplings in meV, each with the first atom's number of such neighbours: Eu2–Eu2 +2.1 (1 at 3.28 Å), +9.3 (1 at 3.42 Å), +0.7 (2 at 3.58 Å); Eu2–Eu1 +1.3 (1 at 3.41 Å), +0.7 (1 at 3.48 Å), +0.30 (1 at 3.84 Å); Eu1–Eu1 −0.09 (2 at 3.80 Å).", "All of one atom's couplings add up to: Eu2 +15.8, Eu1 +4.81 meV. The model fades them out between 7 and 14 Å, and each sum is of the faded ones, though the chief couplings are given whole.", "In the model this order is stable against every small turn, so no spiral, canting or other order lies lower.", "In a classical Monte Carlo (UppASD) it orders at 23 K, against 55 K in mean field. The Curie–Weiss temperature is +48 K.", "Magnons, by UppASD's linear spin-wave theory without anisotropy: their band is 9.0 meV wide, and the stiffness D of ħω = Dq² is 4.6 meV Å², the geometric mean of three principal values that run from 3.1 to 6.1. That is an exchange stiffness A of 0.32 pJ/m. The higher magnons would be broadened by the electrons' spin flips.", "The remaining notes are on the crystal's structure and ground state.", "The crystal's relaxation began in space group P2_1/c with 36 atoms in the primitive cell, and ended within 0.03 Å of the higher symmetry of space group Pnma.", "Its Eu has a moment of about 6 μB, which marks it as trivalent, or nearly so. The real trivalent ion has no moment in its ground state, since its orbital moment, which is left out here, cancels its spin. r²SCAN also puts its one empty majority-spin 4f level at or just above the Fermi level, which closes any real gap or makes it far too narrow.", "r²SCAN puts europium's filled 4f states too high, which often closes a gap, and then makes its magnetic order unreliable. In that functional the crystal's electrons nearly fill whole bands, so the real one may well be a semiconductor."]}, "run_times": {"this_property": ["r²SCAN+U single point (36 atoms, 36 k-points, spin-polarised, light settings): 1.9 min on 16 vCPUs (Intel Xeon).", "r²SCAN+U single point with exchange couplings (36 atoms, 216 k-points, spin-polarised): 2.9 h on 32 vCPUs (Intel Xeon).", "UppASD, classical Heisenberg Monte Carlo temperature scan with the model's ground state and spin waves (12 spins and 1,852 couplings per cell, supercells of some thousands of spins): 37 s on 16 vCPUs (Intel Xeon).", "Together these used 95 vCPU-hours."]}}